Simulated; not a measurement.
{"formula": "C7H4N3OTl", "space_group": "P2_1/c", "property": "band gap", "method": {"name": "HSE06, without phonons or spin–orbit coupling, but for the values that name the coupling", "program": "dft", "known_error": "In our tests on 150 semiconductors to which it gave 1 to 4 eV, HSE06 missed the measured gap by 0.3 eV on average, and was up to about 1 eV too narrow in ionic ones."}, "notes": ["HSE06's band edges were sought on its k-mesh, at points where the ground state's bands lie at or near their edges, and where its own levels pointed to a narrower gap. So a place that symmetry doesn't fix is usually taken from those bands, and is only rough.", "The change that spin–orbit coupling makes to the gap is from HSE06 made self-consistent with it.", "In our tests on 16 gaps under 4 eV, HSE06 with the coupling was 0.2 eV narrower than measured on average, and it can be 1 eV narrower in an ionic crystal.", "Coordinates of k are in the reciprocal axes of the conventional cell."], "structure": {"cell": {"a": 3.73, "b": 12.538, "c": 16.837, "beta": 102.28}, "sites": [["Tl", "4e", 0.2179, 0.0143, 0.1054], ["C", "4e", 0.0533, 0.2471, 0.7991], ["C", "4e", 0.0717, 0.5967, 0.1297], ["C", "4e", 0.0812, 0.1988, 0.3731], ["C", "4e", 0.1203, 0.7038, 0.2723], ["C", "4e", 0.2401, 0.5541, 0.204], ["C", "4e", 0.263, 0.2454, 0.4503], ["C", "4e", 0.2534, 0.192, 0.5245], ["O", "4e", 0.4045, 0.6262, 0.4763], ["N", "4e", 0.2654, 0.6055, 0.2746], ["N", "4e", 0.248, 0.1501, 0.5855], ["N", "4e", 0.4381, 0.1631, 0.9526], ["H", "4e", 0.0593, 0.55, 0.0751], ["H", "4e", 0.1691, 0.1682, 0.7972], ["H", "4e", 0.1451, 0.7561, 0.8303], ["H", "4e", 0.3595, 0.0252, 0.7062]], "relaxed_in": "r²SCAN+rVV10", "starting_structure": "a measured one from the Crystallography Open Database"}, "values": {"band_gap_eV": 2.92, "gap_type": "indirect", "valence_top_at": "near k = (0.33, 0, 0)", "conduction_bottom_at": "zone-boundary point k = (0.5, 0.5, −0.5)", "least_direct_gap_eV": 3.0, "least_direct_gap_at": "zone-boundary point k = (0.5, 0.5, 0)", "band_gap_with_spin_orbit_eV": 2.86, "least_direct_gap_with_spin_orbit_eV": 2.96}, "ground_state": {"method": "r²SCAN+rVV10", "program": "dft", "energy_above_hull_meV_per_atom": 366, "band_gap_eV": 1.99, "band_gap_with_spin_orbit_eV": 1.94, "magnetic_order": "none"}, "run_times": {"this_property": ["HSE06 single point with band energies (64 atoms, 12 k-points, bands at 8 k-points): 38 s on 32 vCPUs (AMD EPYC).", "HSE06 single point with band energies (64 atoms, 6 k-points, bands at 3 k-points): 31 s on 16 vCPUs (AMD EPYC).", "HSE06+SOC single point with band energies (64 atoms, 6 k-points, bands at 3 k-points): 90 s on 32 vCPUs (AMD EPYC).", "Together these used 77 vCPU-minutes."]}}